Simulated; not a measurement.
{"formula": "Ag7Se3S", "space_group": "Cm", "property": "Bader charges", "method": {"name": "r²SCAN, with Bader's analysis of the density", "program": "our DFT code", "known_error": "In our tests on over 100 crystals, our DFT code's and VASP's mean charges of an element differed by 0.01 e in the median, and by about 0.3 e at most, in perchlorates, where our DFT code's match a calculation with all the electrons."}, "notes": ["Sites are numbered by element in the order of the structure's list, and are given only where an element's atoms differ by 0.05 e or more.", "A Bader charge is not an oxidation state: in a salt it's usually smaller, and in an alloy it also counts how the atoms share the space.", "Our own script averages the atoms' charges, and gives any maximum of the density on a bond between two like atoms of a non-metal or metalloid to those atoms.", "Electrons between the atoms, as in an electride, count as an atom's unless the density has a maximum there."], "values": {"mean_charges_e": {"Ag": 0.33, "Se": -0.56, "S": -0.64}, "charges_of_unlike_sites_e": {"Ag1": 0.28, "Ag2": 0.33, "Ag3": 0.34, "Ag4": 0.32, "Ag5": 0.36}, "mean_basin_volumes_Å3": {"Ag": 20.4, "Se": 25.6, "S": 22.6}}, "structure": {"cell": {"a": 9.103, "b": 8.173, "c": 7.761, "beta": 122.89}, "sites": [["Ag", "2a", 0, 0, 0], ["Ag", "2a", 0.1001, 0, 0.4377], ["Ag", "2a", 0.4857, 0, 0.0657], ["Ag", "4b", 0.2932, 0.3064, 0.1258], ["Ag", "4b", 0.4735, 0.2452, 0.5966], ["Se", "2a", 0.3199, 0, 0.3209], ["Se", "4b", 0.312, 0.2387, 0.8101], ["S", "2a", 0.7885, 0, 0.3774]], "relaxed_in": "r²SCAN", "starting_structure": "a calculated one from the Alexandria database"}, "ground_state": {"method": "r²SCAN", "program": "our DFT code", "energy_above_hull_meV_per_atom": 43, "magnetic_order": "none"}, "run_times": {"this_property": ["Our DFT code, r²SCAN single point with Bader charges (11 atoms, 384 k-points): 24 s on 16 vCPUs (AMD EPYC)."]}}